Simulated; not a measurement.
{"formula": "Mn3Ru4Ga", "space_group": "Pmmm", "property": "optical response and colour of a metal", "method": {"name": "r²SCAN", "program": "dft", "known_error": "In our tests on 21 metals, its reflectance near 633 nm missed the measured one by 4 percentage points in the median, but by 19 to 28 in copper, TiN and AuAl₂, and in an earlier test by 38 in VN."}, "notes": ["The spectrum is that of independent particles, without local fields or spin–orbit coupling. The free electrons' damping isn't calculated, but taken as 0.1 eV. The transitions between bands are smeared by 0.1 eV, and their lifetimes, which would smooth peaks and dips, are left out.", "A reflectance is a flat surface's at normal incidence, and the colour is that of its mirror reflection in daylight. They and ε are means over polarisations. The film is free-standing and has that mean ε, and the sunlight is AM1.5G. The sphere is far smaller than the wavelength, and a value for a range is a mean over photon energy. The dip is the lowest clear local minimum from 390 to 750 nm, and its place is only rough.", "These are the figures of the magnetic order that is given, and can change much with that order. The plasma energy and colour can be far off if the moments are false.", "The lowest plasmon is taken as the first energy at which ε₁ rises through zero with an ε₂ under 2, or under 5 if that zero is sharp. The strongest peak of energy loss can lie far higher. Over 8 eV ε₁ often grazes zero, so the plasmon can be many eV wide, and another zero could have counted. Its energy hasn't been tested against measurement.", "The remaining notes are on the crystal's structure and ground state.", "r²SCAN can give a metal moments that are too large, or that the real one lacks, and can choose the wrong order.", "r²SCAN's large moments on Mn made several metals' volumes over 5% too large in our tests."], "structure": {"cell": {"a": 3.03, "b": 4.2, "c": 8.412}, "sites": [["Mn", "1a", 0, 0, 0], ["Mn", "2r", 0, 0.5, 0.2497], ["Ru", "1f", 0.5, 0.5, 0], ["Ru", "1h", 0.5, 0.5, 0.5], ["Ru", "2s", 0.5, 0, 0.2454], ["Ga", "1c", 0, 0, 0.5]], "relaxed_in": "r²SCAN", "starting_structure": "a calculated one from the Alexandria database"}, "values": {"unscreened_plasma_energy_of_free_electrons_eV": 3.96, "least_unscreened_plasma_energy_over_polarisations_eV": 3.23, "polarisation_of_plasmon_and_onset": "along a", "lowest_plasmon_eV": 18.91, "interband_onset_eV": null, "reflectance_percent": {"450 nm": 59, "550 nm": 55, "633 nm": 56, "650 nm": 56}, "permittivity_at_633_nm": {"ε1": 3.1, "ε2": 26}, "dip_in_reflectance": {"wavelength_nm": 570, "reflectance_percent": 55}, "interband_ε2": {"0.5 eV": 74, "0.75 eV": 81, "1 eV": 53, "1.25 eV": 39, "1.5 eV": 31, "2 eV": 26, "3 eV": 24, "5 eV": 9.1}, "colour_CIELAB": {"L*": 80, "a*": 1, "b*": -2, "C*": 3}, "sunlight_absorbed_by_an_opaque_piece_percent": 38, "daylight_through_a_10_nm_film_percent": 16, "width_of_hyperbolic_range_eV": 0.0, "absorption_of_a_small_sphere_in_water_um2_per_um3": {"400 to 700 nm": 9.7, "700 to 1350 nm": 4.1}, "mean_interband_ε2_from_800_to_2500_nm": 56}, "ground_state": {"method": "r²SCAN", "program": "dft", "energy_above_hull_meV_per_atom": 26, "magnetic_order": "ferrimagnetic"}, "notes_on_the_results": {"notes": ["The free electrons' plasma energy is 3.96 eV (4.8 along a, 3.7 along b and 3.2 along c). The plasmon is given for light polarised along a, where the crystal conducts best. That polarisation's ε₁ first rises through zero at 1.34 eV, but with an ε₂ of 32 that is too damped to count as a plasmon. The lowest zero that is sharp, or has little loss, is the plasmon at 18.91 eV.", "For light polarised along a, the ε₂ of the transitions between bands is already over 1 at 0.3 eV, the lowest energy that is looked at, so no onset is given. A clear window, in which it stays under 1 just above the plasmon, is looked for only where the plasmon lies under 5 eV.", "The absorption of a small sphere of it in water has no strong, clear peak between 0.5 and 5 eV, but rises to 56 μm² per μm³ by 5 eV. The sphere's plasmon needs ε₁ near −3.5 and a small ε₂.", "From 1.34 eV to 1.80 eV, ε₁ is negative for one polarisation and positive for another, and that is the widest of several such stretches. But to count as hyperbolic it has to be larger in size than ε₂ in both, and no such range is 0.05 eV wide. Within that stretch it comes nearest at 1.65 eV, where ε is 4.1 + 28i along a, −2.6 + 28i along b and −3.9 + 28i along c."]}, "run_times": {"this_property": ["r²SCAN single point with independent-particle optics (8 atoms, 800 k-points, 400-point k-mesh for the optics, 134 bands, k·p interpolation between the k-points, spin-polarised): 59 s on 16 vCPUs (AMD EPYC)."]}}